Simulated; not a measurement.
{"formula": "Li2SnTeO6", "space_group": "Pnn2", "property": "Raman spectrum", "method": {"name": "harmonic modes at Γ, from force constants, Born charges and Raman tensors by perturbation theory in r²SCAN, with Placzek's formula for a powder's areas at 532 nm and 300 K, off resonance", "program": "The DFT code, with our own scripts for the modes, their symmetries and their areas", "known_error": "In our tests on 40 insulators, half of 110 measured Raman lines were met within 1.4%, and nine in ten within 7%; the line of largest area was the one that is measured strongest in 8 of 10 crystals (whose spectra we took from memory), and no efficiency was set against a measured one."}, "notes": ["Strongest means of largest area. Widths aren't calculated, and a narrow line may stand taller.", "Only a few kinds of bond are examined in naming a mode's motion, so it may also stretch others.", "Stability away from Γ wasn't calculated.", "The values leave out spin–orbit coupling.", "The remaining notes are on the crystal's structure and ground state.", "The gap in r²SCAN is typically 20 to 30% too narrow, by our tests."], "caution": "Some of these results are doubtful; see the notes after them.", "values": {"lines_allowed_by_symmetry": 57, "strongest_line_cm-1": 731, "strongest_line_percent_of_area": 18, "strongest_line_efficiency_1e-9_per_cm_per_sr": 73, "total_efficiency_1e-9_per_cm_per_sr": 400, "lines": [{"frequency_cm-1": 79, "symmetry": "B2", "area_percent_of_strongest": "<1", "kinetic_energy_and_motion": "O 46%, Sn 28%, Te 24%"}, {"frequency_cm-1": 90, "symmetry": "B1", "area_percent_of_strongest": "<1", "kinetic_energy_and_motion": "Sn 33%, O 29%, Te 29%"}, {"frequency_cm-1": 134, "symmetry": "B2", "area_percent_of_strongest": 1, "kinetic_energy_and_motion": "O 50%, Te 25%, Li 21%"}, {"frequency_cm-1": 150, "symmetry": "B1", "area_percent_of_strongest": "<1", "kinetic_energy_and_motion": "Li 53%, O 44%"}, {"frequency_cm-1": 153, "symmetry": "B2", "area_percent_of_strongest": "<1", "kinetic_energy_and_motion": "Sn 57%, O 40%"}, {"frequency_cm-1": 169, "symmetry": "B2", "area_percent_of_strongest": "<1", "kinetic_energy_and_motion": "Li 67%, Te 18%"}, {"frequency_cm-1": 179, "symmetry": "A2", "area_percent_of_strongest": "<1", "kinetic_energy_and_motion": "Sn 81%"}, {"frequency_cm-1": 186, "symmetry": "B1", "area_percent_of_strongest": 4, "kinetic_energy_and_motion": "Sn 53%, Te 28%"}, {"frequency_cm-1": 189, "symmetry": "A2", "area_percent_of_strongest": "<1", "kinetic_energy_and_motion": "Te 67%, O 27%; shifts TeO₆ groups"}, {"frequency_cm-1": 203, "symmetry": "B1", "area_percent_of_strongest": "<1", "kinetic_energy_and_motion": "O 58%, Li 25%"}, {"frequency_cm-1": 216, "symmetry": "A1", "area_percent_of_strongest": 4, "kinetic_energy_and_motion": "Li 46%, O 28%, Sn 18%"}, {"frequency_cm-1": 222, "symmetry": "B1", "area_percent_of_strongest": "<1", "kinetic_energy_and_motion": "Te 34%, O 26%, Li 21%"}, {"frequency_cm-1": 250, "symmetry": "A1", "area_percent_of_strongest": "<1", "kinetic_energy_and_motion": "Li 50%, O 49%"}, {"frequency_cm-1": 255, "symmetry": "A2", "area_percent_of_strongest": 3, "kinetic_energy_and_motion": "O 75%, Li 17%; bends TeO₆ groups"}, {"frequency_cm-1": 256, "symmetry": "B1", "area_percent_of_strongest": "<1", "kinetic_energy_and_motion": "O 67%, Li 19%"}, {"frequency_cm-1": 260, "symmetry": "B2", "area_percent_of_strongest": "<1", "kinetic_energy_and_motion": "Li 56%, O 34%"}, {"frequency_cm-1": 261, "symmetry": "A1", "area_percent_of_strongest": 27, "kinetic_energy_and_motion": "Sn 42%, Li 31%"}, {"frequency_cm-1": 263, "symmetry": "A2", "area_percent_of_strongest": "<1", "kinetic_energy_and_motion": "Li 76%, O 17%"}, {"frequency_cm-1": 278, "symmetry": "B1", "area_percent_of_strongest": "<1", "kinetic_energy_and_motion": "O 52%, Li 32%"}, {"frequency_cm-1": 292, "symmetry": "B2", "area_percent_of_strongest": 3, "kinetic_energy_and_motion": "O 65%, Li 16%"}, {"frequency_cm-1": 296, "symmetry": "B2", "area_percent_of_strongest": 2, "kinetic_energy_and_motion": "Sn 42%, Li 24%, Te 20%"}, {"frequency_cm-1": 306, "symmetry": "B1", "area_percent_of_strongest": 3, "kinetic_energy_and_motion": "O 62%, Li 33%"}, {"frequency_cm-1": 306, "symmetry": "B2", "area_percent_of_strongest": 3, "kinetic_energy_and_motion": "O 71%, Li 19%"}, {"frequency_cm-1": 327, "symmetry": "A2", "area_percent_of_strongest": 2, "kinetic_energy_and_motion": "Li 59%, O 39%"}, {"frequency_cm-1": 329, "symmetry": "A1", "area_percent_of_strongest": 4, "kinetic_energy_and_motion": "O 79%; bends TeO₆ groups"}, {"frequency_cm-1": 352, "symmetry": "A1", "area_percent_of_strongest": 32, "kinetic_energy_and_motion": "O 48%, Li 41%"}, {"frequency_cm-1": 353, "symmetry": "A2", "area_percent_of_strongest": "<1", "kinetic_energy_and_motion": "O 90%"}, {"frequency_cm-1": 382, "symmetry": "B2", "area_percent_of_strongest": 6, "kinetic_energy_and_motion": "Li 72%, O 21%"}, {"frequency_cm-1": 387, "symmetry": "A1", "area_percent_of_strongest": 10, "kinetic_energy_and_motion": "O 83%; bends TeO₆ groups"}, {"frequency_cm-1": 390, "symmetry": "B1", "area_percent_of_strongest": 1, "kinetic_energy_and_motion": "Li 73%"}, {"frequency_cm-1": 405, "symmetry": "A2", "area_percent_of_strongest": "<1", "kinetic_energy_and_motion": "O 83%; bends TeO₆ groups"}, {"frequency_cm-1": 436, "symmetry": "A1", "area_percent_of_strongest": 63, "kinetic_energy_and_motion": "O 84%; bends TeO₆ groups"}, {"frequency_cm-1": 437, "symmetry": "B2", "area_percent_of_strongest": 16, "kinetic_energy_and_motion": "O 52%, Te 26%, Li 16%"}, {"frequency_cm-1": 452, "symmetry": "A2", "area_percent_of_strongest": "<1", "kinetic_energy_and_motion": "O 96%; bends TeO₆ groups"}, {"frequency_cm-1": 454, "symmetry": "B1", "area_percent_of_strongest": 10, "kinetic_energy_and_motion": "O 63%, Te 17%, Li 16%"}, {"frequency_cm-1": 489, "symmetry": "A1", "area_percent_of_strongest": 29, "kinetic_energy_and_motion": "O 96%; bends TeO₆ groups"}, {"frequency_cm-1": 491, "symmetry": "B1", "area_percent_of_strongest": 13, "kinetic_energy_and_motion": "O 84%"}, {"frequency_cm-1": 494, "symmetry": "B2", "area_percent_of_strongest": 6, "kinetic_energy_and_motion": "O 91%; bends TeO₆ groups"}, {"frequency_cm-1": 499, "symmetry": "B1", "area_percent_of_strongest": 6, "kinetic_energy_and_motion": "Li 72%, O 22%"}, {"frequency_cm-1": 517, "symmetry": "A2", "area_percent_of_strongest": "<1", "kinetic_energy_and_motion": "O 91%; bends TeO₆ groups"}, {"frequency_cm-1": 528, "symmetry": "B2", "area_percent_of_strongest": 1, "kinetic_energy_and_motion": "Li 84%"}, {"frequency_cm-1": 576, "symmetry": "A1", "area_percent_of_strongest": 17, "kinetic_energy_and_motion": "O 97%; stretches Sn–O"}, {"frequency_cm-1": 576, "symmetry": "B2", "area_percent_of_strongest": 5, "kinetic_energy_and_motion": "O 91%; stretches Sn–O"}, {"frequency_cm-1": 580, "symmetry": "B1", "area_percent_of_strongest": 2, "kinetic_energy_and_motion": "O 66%, Li 22%; stretches Sn–O"}, {"frequency_cm-1": 609, "symmetry": "B1", "area_percent_of_strongest": 3, "kinetic_energy_and_motion": "O 87%; stretches Te–O antisymmetrically"}, {"frequency_cm-1": 610, "symmetry": "B2", "area_percent_of_strongest": 1, "kinetic_energy_and_motion": "O 87%; stretches Te–O antisymmetrically"}, {"frequency_cm-1": 611, "symmetry": "A1", "area_percent_of_strongest": 2, "kinetic_energy_and_motion": "O 99%; stretches Te–O antisymmetrically"}, {"frequency_cm-1": 616, "symmetry": "A2", "area_percent_of_strongest": 1, "kinetic_energy_and_motion": "O 98%; bends TeO₆ groups"}, {"frequency_cm-1": 646, "symmetry": "A2", "area_percent_of_strongest": 4, "kinetic_energy_and_motion": "O 92%; stretches Te–O antisymmetrically"}, {"frequency_cm-1": 660, "symmetry": "B2", "area_percent_of_strongest": 9, "kinetic_energy_and_motion": "O 91%; stretches Te–O antisymmetrically"}, {"frequency_cm-1": 671, "symmetry": "B1", "area_percent_of_strongest": 24, "kinetic_energy_and_motion": "O 96%; stretches Te–O antisymmetrically"}, {"frequency_cm-1": 672, "symmetry": "A1", "area_percent_of_strongest": 77, "kinetic_energy_and_motion": "O 97%; stretches Te–O antisymmetrically"}, {"frequency_cm-1": 696, "symmetry": "A2", "area_percent_of_strongest": "<1", "kinetic_energy_and_motion": "O 93%; stretches Te–O"}, {"frequency_cm-1": 699, "symmetry": "B1", "area_percent_of_strongest": 9, "kinetic_energy_and_motion": "O 93%; stretches Te–O antisymmetrically"}, {"frequency_cm-1": 703, "symmetry": "B2", "area_percent_of_strongest": 24, "kinetic_energy_and_motion": "O 93%; stretches Te–O antisymmetrically"}, {"frequency_cm-1": 731, "symmetry": "A1", "area_percent_of_strongest": 100, "kinetic_energy_and_motion": "O 99%; stretches Te–O symmetrically"}, {"frequency_cm-1": 776, "symmetry": "A2", "area_percent_of_strongest": 20, "kinetic_energy_and_motion": "O 91%; stretches Te–O"}], "optical_modes_by_where_symmetry_allows_them": {"Raman": "13A2", "Raman and infrared": "12A1 + 16B1 + 16B2"}, "mean_electronic_permittivity": 3.52}, "structure": {"cell": {"a": 4.915, "b": 5.208, "c": 8.541}, "sites": [["Li", "2a", 0, 0, 0], ["Li", "2b", 0, 0.5, 0.3814], ["Sn", "2a", 0, 0, 0.5929], ["Te", "2b", 0, 0.5, 0.7837], ["O", "4c", 0.208, 0.1886, 0.7765], ["O", "4c", 0.2069, 0.6615, 0.6152], ["O", "4c", 0.266, 0.1601, 0.4362]], "relaxed_in": "r²SCAN", "starting_structure": "a measured one from the Crystallography Open Database"}, "ground_state": {"method": "r²SCAN", "program": "dft", "energy_above_hull_meV_per_atom": 0, "magnetic_order": "none"}, "notes_on_the_results": {"notes": ["The line at 672 cm⁻¹ is 77% as strong as the strongest, so the calculation's error could make them change places.", "In the vibration at 731 cm⁻¹, with the largest move of an atom taken as 0.1 Å, the first-order changes of length include +0.04 to +0.10 Å for Te–O (1.92 to 1.95 Å long, and changing most at 1.93), −0.05 to +0.01 Å for Li–O (1.94 to 2.25 Å long, and changing most at 1.96) and −0.09 to −0.01 Å for Sn–O (2.04 to 2.11 Å long, and changing most at 2.05).", "For the three strongest lines, the sites with at least 15% of the kinetic energy are: O3 (66%) and O1 (19%) in the A1 line at 731 cm⁻¹; O1 (43%), O2 (35%) and O3 (19%) in the A1 line at 672 cm⁻¹; O3 (52%) and O1 (26%) in the A1 line at 436 cm⁻¹. An element's sites are numbered in the structure's order.", "Polar modes are given at their transverse frequencies, with only the Raman area that is scattered within about 15 cm⁻¹ of those. Their longitudinal and oblique waves scatter at other frequencies, up to 785 cm⁻¹, and are left out of the lines, the total and the shares.", "The remaining notes are on the crystal's structure and ground state.", "The crystal's relaxation moved far from the starting structure."]}, "run_times": {"this_property": ["r²SCAN DFPT Γ-point phonons, permittivity and Born charges with their ground state (20 atoms, 48 k-points, further k-points of its own for the field's response): 7 s on one H100 GPU.", "r²SCAN DFPT Raman tensors and χ⁽²⁾ with their ground state (20 atoms, 24 k-points, 75-point k-mesh for the density and further k-points of its own for the field's response): 51 s on 16 vCPUs (AMD EPYC).", "Together these used 14 vCPU-minutes and 7 s of an H100."]}}